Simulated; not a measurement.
{"material": "rock-salt MgO with 1 Ca for Mg in 16 formula units, stress-free", "wanted": "its energy against competing phases", "series": ["rock-salt MgO with 1 M for Mg in 16 formula units, stress-free: M changes", "rock-salt MgO with n times 1 Ca for Mg, with its cations in a quasi-random order, stress-free: the share changes", "rock-salt MO with 1 Ca for M in 16 formula units, stress-free: M changes"], "method": "Plane-wave PAW DFT in VASP 6.6.1 (a patched build, r10), at 0 K and without spin, in a neutral periodic cell, Mg₁₅CaO₁₆. It has a cutoff of 600 eV, mostly the GW potentials, a correction for Pulay stress, and 16 k-points, moved a quarter of a step off Γ. The learned potential PET-MAD searched for distortions from 34 shaken starts, and PBEsol relaxed its lowest minimum. Each functional relaxed the atoms and the lattice itself, and went on downhill wherever a vibration at Γ was unstable, alone or with a strain, whose stiffness was taken from the learned potential. So only distortions with this cell's period were tried. Each other phase has its own search and relaxations, in a cell and on a k-mesh of its own. HSE06's energies are for the r²SCAN+rVV10 structures, as PBEsol's on a fine k-mesh plus the hybrid's change from it on a coarse one.", "definitions": "A formula unit is that of the undoped host, MgO, with its share of any added or missing atoms. Energies have no zero-point or thermal part, and no surfaces. A cell's framework is the bonds of the cations on Mg's sites, up to 1.3 times each one's mean length. The cell counts as its phase while it keeps most of the ideal framework's bonds, gains few others, and keeps roughly its shape, so it may be tilted, distorted, or rebuilt around a dopant. Coordinations are Hoppe's effective ones. Other compounds of these elements, which weren't tried, may lie lower.", "known_errors": ["Against measurements, where the first method is judged by marks that were set beforehand.", "Whether (Be,Mg)O films grow as rock salt or as wurtzite, in r²SCAN+rVV10, PBEsol, the LDA and HSE06: it's right in 2, 2, 2 and 2 of 2 (mark 100%). That passes.", "No energy of splitting has a check against measurements.", "In four cases, finer k-meshes moved these energies by up to 1.5 meV per formula unit (6% of that difference), and HSE06's by up to 4 meV (1% of that one).", "A doped cell is one arrangement, and not an average over them. So the arrangement, and the cell's shape, can decide the sign of a change, and of a trend with the share.", "The learned potential slightly favours polar forms. Of the first 135 cells that were searched again from another seed, two ended lower, by 1 and 4 meV per formula unit. "], "a_formula_unit_could_split_into": {"rock-salt MgO": 0.937, "rock-salt CaO": 0.063}, "its energy over the compounds into which it could split, in meV per formula unit": {"r²SCAN+rVV10": 64.2, "PBEsol": 52.1, "LDA": 54.6, "HSE06": 62.3, "methods_agree_on_the_sign": "yes"}, "each_phase_in_r²SCAN+rVV10": {"rock-salt": {"space_group": "Im-3m", "a_b_c_A": [4.233, 4.233, 4.233], "volume_per_formula_unit_A3": 18.96, "mean_bond_A_and_coordination": {"Mg": [2.108, 6.0], "Ca": [2.219, 6.0]}, "framework's_bonds": {"ideal": 96, "lost": 0, "new": 0}, "largest_shift_from_an_ideal_site_A": 0.1, "HSE06_gap_eV": 6.46}, "rock-salt MgO": {"space_group": "Fm-3m", "a_b_c_A": [4.187, 4.187, 4.187], "volume_per_formula_unit_A3": 18.35, "mean_bond_A_and_coordination": {"Mg": [2.093, 6.0]}, "framework's_bonds": {"ideal": 48, "lost": 0, "new": 0}, "largest_shift_from_an_ideal_site_A": 0.0, "HSE06_gap_eV": 6.66}, "rock-salt CaO": {"space_group": "Fm-3m", "a_b_c_A": [4.777, 4.777, 4.777], "volume_per_formula_unit_A3": 27.25, "mean_bond_A_and_coordination": {"Ca": [2.388, 6.0]}, "framework's_bonds": {"ideal": 48, "lost": 0, "new": 0}, "largest_shift_from_an_ideal_site_A": 0.0, "HSE06_gap_eV": 5.34}}, "run_times": ["a search with the learned potential PET-MAD, 3 runs (16 to 32 atoms): 26 to 80 s each on 16 vCPUs (AMD EPYC).", "PBEsol relaxation in VASP, 2 runs (32 atoms): 93 to 113 s each on 32 vCPUs (AMD EPYC).", "PBEsol forces on displaced atoms in VASP (32 atoms): 398 s on 32 vCPUs (AMD EPYC).", "r²SCAN+rVV10 relaxation in VASP (32 atoms): 478 s on 32 vCPUs (AMD EPYC).", "PBEsol permittivity and Born charges by perturbation theory in VASP, 2 runs (32 atoms): 390 to 427 s each on 32 vCPUs (AMD EPYC).", "r²SCAN+rVV10 forces on displaced atoms in VASP, 2 runs (32 atoms): 258 to 369 s each on 32 vCPUs (Intel Xeon).", "r²SCAN+rVV10 relaxation under constant forces in VASP (32 atoms): 405 s on 32 vCPUs (Intel Xeon).", "r²SCAN+rVV10 levels on a fine mesh in VASP (32 atoms): 150 s on 32 vCPUs (AMD EPYC).", "PBEsol relaxation under constant forces in VASP (32 atoms): 116 s on 32 vCPUs (AMD EPYC).", "PBEsol levels on a fine mesh in VASP, 2 runs (32 atoms): 120 to 133 s each on 32 vCPUs (AMD EPYC).", "LDA relaxation in VASP (32 atoms): 120 s on 32 vCPUs (AMD EPYC).", "LDA forces on displaced atoms in VASP (32 atoms): 157 s on 32 vCPUs (AMD EPYC).", "LDA permittivity and Born charges by perturbation theory in VASP (32 atoms): 338 s on 32 vCPUs (Intel Xeon).", "LDA relaxation under constant forces in VASP (32 atoms): 104 s on 32 vCPUs (Intel Xeon).", "LDA levels on a fine mesh in VASP (32 atoms): 102 s on 32 vCPUs (AMD EPYC).", "HSE06 single point in VASP, 3 runs (16 to 32 atoms): 140 to 678 s each on 32 vCPUs (AMD EPYC, Intel Xeon).", "dielectric-dependent hybrid single point in VASP (32 atoms): 550 s on 32 vCPUs (Intel Xeon).", "PBEsol relaxation in VASP, 4 runs (16 atoms): 27 to 160 s each on 16 vCPUs (AMD EPYC, Intel Xeon).", "PBEsol forces on displaced atoms in VASP, 2 runs (16 atoms): 86 to 248 s each on 16 vCPUs (AMD EPYC).", "r²SCAN+rVV10 relaxation in VASP, 2 runs (16 atoms): 439 to 951 s each on 16 vCPUs (AMD EPYC).", "PBEsol permittivity and Born charges by perturbation theory in VASP, 2 runs (16 atoms): 111 to 528 s each on 16 vCPUs (AMD EPYC, Intel Xeon).", "r²SCAN+rVV10 forces on displaced atoms in VASP, 2 runs (16 atoms): 383 to 694 s each on 16 vCPUs (AMD EPYC).", "LDA relaxation in VASP, 2 runs (16 atoms): 36 to 184 s each on 16 vCPUs (AMD EPYC, Intel Xeon).", "LDA forces on displaced atoms in VASP, 2 runs (16 atoms): 42 to 131 s each on 16 vCPUs (AMD EPYC).", "PBEsol levels on a fine mesh in VASP, 2 runs (16 atoms): 38 to 185 s each on 16 vCPUs (AMD EPYC, Intel Xeon)."]}